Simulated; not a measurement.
{"formula": "LiO2", "space_group": "Pbca", "property": "magnetic ground state among collinear orders", "method": {"name": "r²SCAN", "program": "dft", "known_error": "On insulators without a U in our tests, it told rightly whether a magnet has a net moment or is an antiferromagnet in 124 of 135, missed measured ordered moments by 0.4 μB on average, and gave an order to 9 of 22 that really have none. Its competing phases and elements may have used any of our builds. Put on one zero, their energies agreed within 0.13 meV per atom in nine of ten, but about one magnetic run in fifty ended in another state."}, "caution": "Some of these results are doubtful; see the notes after them.", "values": {"magnetic_order": "none", "kind_of_order_is_decided_in_this_method": true, "net_moment_μB_per_formula_unit": 0.0}, "structure": {"cell": {"a": 5.138, "b": 5.957, "c": 7.368}, "sites": [["Li", "8c", 0.0873, 0.2008, 0.12], ["O", "8c", 0.0888, -0.0059, 0.3374], ["O", "8c", 0.242, 0.0402, 0.4774]], "relaxed_in": "r²SCAN", "starting_structure": "a guess, made by putting other elements into another crystal's structure, and relaxing or resizing it with learned potentials"}, "ground_state": {"method": "r²SCAN", "program": "dft", "energy_above_hull_meV_per_atom": 97}, "notes_on_the_results": {"notes": ["Another structure of this formula, one from the Materials Project in space group Pnnm, lies 56 meV per atom below the crystal.", "No moments survive from a start with parallel spins.", "At its size, the gap in r²SCAN is typically 20 to 40% too narrow, by our tests, and can be under half the real one."]}}